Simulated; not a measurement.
{"formula": "PbLuAuS3", "space_group": "Cmcm", "property": "band gap", "method": {"name": "HSE06, without phonons or spin–orbit coupling, but for the values that name the coupling", "program": "dft", "known_error": "In our tests on 56 compounds of Tl, Pb or Bi, HSE06 without spin–orbit coupling missed the measured gap by 0.5 eV on average, and was usually too wide."}, "notes": ["The change that spin–orbit coupling makes to the gap is from HSE06 made self-consistent with it.", "In our tests on 16 gaps under 4 eV, HSE06 with the coupling was 0.2 eV narrower than measured on average, and it can be 1 eV narrower in an ionic crystal.", "Coordinates of k are in the reciprocal axes of the conventional cell."], "values": {"band_gap_eV": 1.81, "gap_type": "indirect", "valence_top_at": "Γ", "conduction_bottom_at": "zone-boundary point k = (0.5, 0.5, 0.5)", "least_direct_gap_eV": 2.12, "least_direct_gap_at": "Γ", "band_gap_with_spin_orbit_eV": 1.51, "least_direct_gap_with_spin_orbit_eV": 1.87}, "structure": {"cell": {"a": 4.016, "b": 14.26, "c": 10.255}, "sites": [["Pb", "4c", 0, 0.3079, 0.25], ["Lu", "4a", 0, 0, 0], ["Au", "4c", 0, 0.6419, 0.25], ["S", "4c", 0, 0.9447, 0.25], ["S", "8f", 0, 0.3735, 0.5253]], "relaxed_in": "r²SCAN", "starting_structure": "a calculated one from the Open Quantum Materials Database"}, "ground_state": {"method": "r²SCAN", "program": "dft", "energy_above_hull_meV_per_atom": 28, "band_gap_eV": 1.5, "band_gap_with_spin_orbit_eV": 1.2, "magnetic_order": "none"}, "run_times": {"this_property": ["HSE06 single point with band energies, 2 runs (12 atoms, bands at 2 k-points): 28 s (20 k-points) and 34 s (48 k-points) on 16 vCPUs (Intel Xeon).", "HSE06+SOC single point with band energies (12 atoms, 20 k-points, bands at 2 k-points): 69 s on 32 vCPUs (AMD EPYC).", "Together these used 53 vCPU-minutes."]}}